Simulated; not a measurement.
{"formula": "Pt2SnS6", "space_group": "C2/m", "property": "point defect", "of": {"defect": "S on Sn's site"}, "method": {"name": "DD-RSH-CAM supercell at one k-point, with the atoms held where r²SCAN+rVV10 left them after a search in PBEsol, and corrected for its size", "program": "VASP 6.6.1, with our DFT code for the band gap and the permittivities, and pydefect 0.10.1 for the correction"}, "notes": ["Charges from +2 to 0 were calculated, in a supercell of 54 atoms whose images lie 10.7 Å apart. There, at one mean-value k-point, away from Γ, VASP relaxed ten defect structures with PBEsol, and then, with r²SCAN+rVV10, the best at each charge that the defect held. A relaxation stops, often at its first step in the second functional, once it is predicted to gain under 4 meV more in the first or 8 meV in the second, and that gain is counted. One that runs out of steps may have up to 50 meV left. The size correction (after Kumagai and Oba) uses a static permittivity of 6.4 to 16.0 by axis.", "Only the nearest neighbours are listed, so longer bonds may be left out.", "The remaining notes are on the crystal's structure and ground state.", "The gap in r²SCAN+rVV10 is typically 20 to 30% too narrow, by our tests."], "caution": "Some of these results are doubtful; see the notes after them.", "structure": {"cell": {"a": 11.417, "b": 3.579, "c": 9.937, "beta": 113.78}, "sites": [["Pt", "4i", 0.3312, 0, 0.6641], ["Sn", "2a", 0, 0, 0], ["S", "4i", 0.0165, 0, 0.2647], ["S", "4i", 0.3206, 0, 0.42], ["S", "4i", 0.3257, 0, 0.9016]], "relaxed_in": "r²SCAN+rVV10", "starting_structure": "a calculated one from the Alexandria database"}, "values": {"host_band_gap_eV": 1.99, "stable_charges": [1, 0], "further_charges_may_be_stable": true, "transition_levels": [{"charges": "+1/0", "above_valence_band_eV": 0.41, "below_conduction_band_eV": 1.58}]}, "ground_state": {"method": "r²SCAN+rVV10", "program": "our DFT code", "energy_above_hull_meV_per_atom": 0, "magnetic_order": "none"}, "notes_on_the_results": {"notes": ["VASP then ran DD-RSH-CAM on three of the defect's structures and on the perfect cell, with the atoms held. Those are the states that were stable in r²SCAN or might become so, and the hybrid hasn't tested any other charge. The valence-band top is the perfect cell's highest level, moved by r²SCAN's step from its k-point to the true top, and the gap of 2.0 eV is DD-RSH-CAM's by our DFT code. These values leave out spin–orbit coupling, which widens the ground state's gap by 0.02 eV. DD-RSH-CAM's share of exact exchange falls from 100% at short range to 10% at long range, which is the inverse of the crystal's electronic permittivity, and is half way between at 0.4 Å. Where a band edge is made of d levels whose shell isn't full, DD-RSH-CAM's gap can be far too wide: by 1 to 3 eV in the monoxides from MnO to NiO (Liu et al., 2020, J. Phys.: Condens. Matter 32, 015502). In our tests it is 0.7 eV too wide in TiO₂, whose shell is empty, and in LiCoO₂, whose cobalt has no moment, it is 6.5 eV where HSE06 gives 4.2.", "As the Fermi level rises through the gap, the defect's charge goes from +1 to 0. (+1/0) lies 0.41 eV above the valence-band top and 1.58 eV below the conduction-band bottom. No negative state was found to be stable in the gap.", "Counting from the valence-band top, the study from r²SCAN+rVV10's energies, in HSE06's gap of 1.9 eV, has (+2/+1) at 0.00 eV; (+1/0) at 0.42 eV. That puts (+2/+1) 1.93 eV and (+1/0) 1.51 eV below HSE06's conduction-band bottom.", "At a charge of +1, with one unpaired electron and 70% of the atoms' spin on six S, it has 6 S at 2.40 Å, where Sn had 6 S at 2.56 Å. At a charge of 0, it has 6 S at 2.44 to 2.47 Å, where Sn had 6 S at 2.56 Å.", "No run was made at a negative charge, since the search stops where PBEsol shows no level of the defect's own for more electrons, so such a state isn't ruled out."], "on_the_method": {"known_error": "This sort of defect wasn't checked systematically, but donors' levels deeper than 0.1 eV were 0.4 eV from measured ones on average, and anion vacancies' 0.2 eV."}}, "run_times": {"this_property": ["Our DFT code, r²SCAN DFPT permittivity and Born charges with their ground state (9 atoms, 120 k-points, further k-points of its own for the field's response): 32 s on 16 vCPUs (AMD EPYC).", "Our DFT code, RPA@r²SCAN dielectric matrix at one q-point with its ground state (9 atoms, 3 k-points, 775 empty bands, 150 eV screening cutoff): 12 s on 16 vCPUs (Intel Xeon).", "Our DFT code, DD-RSH-CAM single point (9 atoms, 120 k-points): 1.8 min on 16 vCPUs (Intel Xeon).", "Our DFT code, DD-RSH-CAM's screened stand-in single point with band energies (9 atoms, 120 k-points, bands at 9 k-points): 3.4 min on 16 vCPUs (Intel Xeon).", "Our DFT code, r²SCAN single point, 2 runs (9 atoms): 9 s (54 k-points) and 17 s (240 k-points) on 4 vCPUs (AMD EPYC).", "Our DFT code, r²SCAN single point with band energies, 4 runs (9 atoms, 54 k-points): from 10 s (bands at 15 k-points) to 17 s (bands at 103 k-points) on 4 vCPUs (AMD EPYC), summing to 50 s.", "Our DFT code, HSE06 single point with band energies (9 atoms, 120 k-points, bands at 8 k-points): 2.9 min on 16 vCPUs (Intel Xeon).", "Our DFT code, r²SCAN single point with band energies (9 atoms, 135 k-points, bands at 4 k-points): 14 s on 4 vCPUs (Intel Xeon).", "Our DFT code, r²SCAN DFPT Γ-point phonons, permittivity and Born charges with their ground state (9 atoms, 120 k-points, further k-points of its own for the field's response): 1.8 min on 16 vCPUs (Intel Xeon).", "pydefect, finite-size charge corrections, 9 runs: 2 to 5 s each on 4 vCPUs (Intel Xeon), summing to 29 s.", "Its runs, timed or not, include those on the perfect crystal, and the semilocal search for the defect's structures."]}}